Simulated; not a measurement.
{"formula": "Ba3La4O9", "space_group": "R3", "property": "piezoelectric response", "method": {"name": "r²SCAN, from the Berry phases and stresses of strained cells, the Born charges and the vibrations at Γ, at 0 K", "program": "dft", "known_error": "In our tests of r²SCAN on three crystals like wurtzite, d₃₃ was 2 to 20% from the measured one, and a soft crystal's coefficients, or those whose electrons' and atoms' parts largely cancel, can be much further off."}, "notes": ["The coefficients are the independent ones of one domain, in Voigt's notation, with x along a and y in the plane of a and b. e is for a held strain, and d for a free crystal.", "The remaining notes are on the crystal's structure and ground state.", "The gap in r²SCAN is typically 20 to 30% too narrow, by our tests."], "structure": {"cell": {"a": 6.364, "c": 27.08}, "sites": [["Ba", "3a", 0, 0, 0], ["Ba", "3a", 0, 0, 0.1722], ["Ba", "3a", 0, 0, 0.5729], ["La", "3a", 0, 0, 0.305], ["La", "3a", 0, 0, 0.4324], ["La", "3a", 0, 0, 0.7401], ["La", "3a", 0, 0, 0.8691], ["O", "9b", 0.0183, 0.6154, 0.0333], ["O", "9b", 0.0732, 0.3376, 0.92], ["O", "9b", 0.0776, 0.7357, 0.4791]], "relaxed_in": "r²SCAN", "starting_structure": "a calculated one from the Alexandria database"}, "values": {"largest_longitudinal_e_C_per_m2": 0.97, "largest_longitudinal_d_pC_per_N": 8.0, "largest_shear_d_pC_per_N": 11.0, "size_of_hydrostatic_d_pC_per_N": 3.5, "largest_longitudinal_g_mV_m_per_N": 25.0, "largest_thickness_coupling_k2_percent": 1.9, "largest_shear_thickness_coupling_k2_percent": 1.5, "largest_clamped_film_e31f_C_per_m2": 0.42, "largest_harvesting_figure_GPa": 0.6, "e_C_per_m2": {"e11": 0.17, "e14": 0.13, "e15": -0.2, "e22": 0.01, "e31": 0.04, "e33": -0.97}, "d_pC_per_N": {"d11": 2.6, "d14": 5.4, "d15": -8.7, "d22": -0.2, "d31": 2.2, "d33": -8.0}, "elastic_constants_GPa": {"C11": 147, "C12": 81.7, "C13": 58.7, "C33": 154, "C44": 23.5, "C14": 1.4, "C15": 1.3}}, "ground_state": {"method": "r²SCAN", "program": "dft", "energy_above_hull_meV_per_atom": 55, "magnetic_order": "none"}, "notes_on_the_results": {"notes": ["The longitudinal e is largest in size along c, at −0.97 C/m². Of that, 0.00 comes from the electrons with the atoms held, and −0.97 from the atoms' shifts, to which the vibration at 43 cm⁻¹ (83% Ba, by kinetic energy) gives −0.72.", "A plate's most nearly longitudinal thickness vibration has a coupling k² of up to 1.9%, with the plate's normal along c. Along it, the static permittivity with the cell held is 35.2, and the stiffness against stretching is 154 GPa. A shear thickness vibration's k² is up to 1.5%, with the normal along (x, y, z) = (0.81, 0.00, 0.59). Its motion is along (x, y, z) = (−0.54, 0.00, 0.84), with an e of 0.41 C/m² in size and a stiffness at zero field of 43.1 GPa. The static permittivity along that normal is 29.2.", "In a film that its substrate holds in the plane, the transverse coefficient e₃₁,f, which is the charge on its faces for a stretch in the plane, is up to 0.42 C/m² in size, with the film's normal along (x, y, z) = (−0.09, 0.00, 1.00). With that normal, e₃₁,f is +0.42 C/m² for a stretch along (x, y, z) = (−0.01, 1.00, 0.00), against +0.39 for one across that. Of the +0.42, +0.02 comes from the electrons with the atoms held, and +0.40 from the atoms' shifts, to which the vibration at 43 cm⁻¹ (83% Ba, by kinetic energy) gives +0.48. The harvesting figure e₃₁,f²/ε is up to 0.6 GPa, with the normal along (x, y, z) = (0.51, 0.78, 0.37), where e₃₁,f is 0.39 C/m² in size and the film's relative permittivity is 27.6.", "In size, the largest longitudinal d is 8.0 pC/N, along c. The largest voltage coefficient g of a plate with electrodes on its faces, which is d over the free crystal's permittivity, both along its normal, is 25.0 mV m/N, along c. The largest shear coefficient of any cut is 11.0 pC/N in size, with the field along (x, y, z) = (−0.64, −0.64, 0.42), and the shear in a plane that contains the field. The hydrostatic coefficient, which is the polarisation that an equal pressure on all sides gives, is 3.5 pC/N in size. For a field along the polar axis, in whichever sense gives the larger result, the least of the three principal strain coefficients is −2.2 pC/N."]}, "run_times": {"this_property": ["r²SCAN DFPT Γ-point phonons, permittivity and Born charges with their ground state (16 atoms, 32 k-points, further k-points of its own for the field's response): 40 s on 16 vCPUs (AMD EPYC).", "r²SCAN single point with Berry-phase polarisation (16 atoms, 4×4×4 k-mesh): 35 s on 4 vCPUs (AMD EPYC).", "r²SCAN single point with Berry-phase polarisation, 4 runs (16 atoms, 4×4×4 k-mesh): 33 to 37 s each on 16 vCPUs (AMD EPYC), summing to 2.3 min.", "Together these used 50 vCPU-minutes."]}}